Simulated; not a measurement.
{"formula": "V2MoO8", "space_group": "Cm", "property": "relaxed structure and formation energy", "method": {"name": "r²SCAN+rVV10", "program": "dft", "known_error": "On layered crystals in our tests, it missed measured formation enthalpies by 0.08 eV per atom and volumes by 1.9% on average. Its competing phases and elements may have used one too. Put on one zero, their energies agreed within 0.13 meV per atom in nine of ten, but about one magnetic run in fifty ended in another state."}, "notes": ["The hull is built from a list of measured and predicted phases of these elements, in the same method. Most of those were relaxed by a learned potential and then loosely by DFT, which in a few left the potential's cell as it was.", "In our tests the cohesive energies of 22 transition metals missed by 0.4 eV per atom on average, and a compound carries its elements' errors in proportion.", "A label such as V1 counts that element's sites, in the structure's order.", "The formation energy is relative to bcc V, bcc Mo and O₂ molecules.", "The relaxed crystal is itself among the listed phases, one from the Materials Project.", "The gap in r²SCAN+rVV10 is typically 20 to 30% too narrow, by our tests."], "caution": "Some of these results are doubtful; see the notes after them.", "structure": {"cell": {"a": 18.887, "b": 3.633, "c": 4.149, "beta": 89.89}, "sites": [["V", "2a", 0, 0, 0], ["V", "2a", 0.3788, 0, 0.7864], ["Mo", "2a", 0.1889, 0, 0.8064], ["O", "2a", 0.0019, 0, 0.3804], ["O", "2a", 0.0907, 0, 0.891], ["O", "2a", 0.1891, 0, 0.3983], ["O", "2a", 0.2881, 0, 0.8865], ["O", "2a", 0.3781, 0, 0.4059], ["O", "2a", 0.4812, 0, 0.9015], ["O", "2a", 0.6897, 0, 0.9081], ["O", "2a", 0.8983, 0, 0.8864]], "relaxed_in": "r²SCAN+rVV10", "before_relaxation": {"source": "a calculated one from the Alexandria database", "space_group": "Cm", "cell": {"a": 19.057, "b": 3.701, "c": 4.501, "beta": 90.43}, "sites": [["V", "2a", 0, 0, 0], ["V", "2a", 0.3793, 0, 0.7825], ["Mo", "2a", 0.189, 0, 0.7996], ["O", "2a", 0.0037, 0, 0.3577], ["O", "2a", 0.0903, 0, 0.8852], ["O", "2a", 0.1887, 0, 0.4188], ["O", "2a", 0.2884, 0, 0.8866], ["O", "2a", 0.377, 0, 0.4246], ["O", "2a", 0.4808, 0, 0.9038], ["O", "2a", 0.6896, 0, 0.899], ["O", "2a", 0.8987, 0, 0.8807]]}}, "values": {"formation_energy_eV_per_atom": -2.326, "energy_above_hull_meV_per_atom": 31, "cohesive_energy_eV_per_atom": 5.84, "band_gap_eV": 1.32, "gap_is_direct": false, "least_direct_gap_eV": 1.67, "density_g_per_cm3": 3.8, "volume_Å3_per_atom": 12.94, "magnetic_order": "none", "dimensions_of_bonding": 3, "is_polar": true, "nearest_neighbours_Å": {"V–O": 1.58, "Mo–O": 1.69}, "neighbours": {"V1": "5 O (1 at 1.58 and 4 at 1.77 to 1.98 Å) [distorted VO₅ square pyramid; 1 more O at 2.57 Å]", "V2": "5 O at 1.58 to 1.99 Å [distorted VO₅ square pyramid; 1 more O at 2.57 Å]", "Mo": "5 O at 1.69 to 1.90 Å [MoO₅ square pyramid; 1 more O at 2.46 Å]", "O1 and O5": "1 V at 1.58 Å", "O2 and O4": "1 V at 1.76 to 1.77 Å and 1 Mo at 1.89 to 1.90 Å (V–O–Mo 156 to 176°)", "O3": "1 Mo at 1.69 Å", "O6 and O8": "3 V at 1.90 to 1.99 Å", "O7": "2 Mo at 1.86 Å (154° apart)"}, "shortest_distances_of_other_pairs_Å": {"V–V": 3.06, "V–Mo": 3.59, "Mo–Mo": 3.63}, "lowest_mixture_of_other_formulas": [{"formula": "V2O5", "space_group": "P4/n", "share_of_atoms": 0.636, "formation_energy_eV_per_atom": -2.507, "structure_is_from": "our own calculations"}, {"formula": "MoO3", "space_group": "P2_1/c", "share_of_atoms": 0.364, "formation_energy_eV_per_atom": -2.094}], "energy_above_that_mixture_meV_per_atom": 31}, "measured": ["Measured on V2MoO8 (Cmm2): volume 13.18 Å³/atom (diffraction)."], "notes_on_the_results": {"notes": ["A learned potential took the relaxation's first steps, and DFT finished it. Its relaxation looked for no distortion of lower symmetry, except any that an order of spins or orbitals brings. A separate calculation of its harmonic phonons, in the same method, gave an imaginary mode. That may mean that the crystal would distort at 0 K. These values are for the structure as given.", "Through its 5 O, each V shares edges with 2 V, and corners with 2 V (V–O–V 146 to 147°) and 1 Mo. Through its 5 O, Mo shares corners with 2 V and 2 Mo (Mo–O–Mo 154°).", "The strongest bonds, judged by their lengths, form layers, but the longer bonds between those add up to enough for the network to count as three-dimensional. They wouldn't if all were about 0.1 Å longer, so calling it three-dimensional says little about how firmly the layers hold.", "The V₂O₅ in the mixture lies 13 meV per atom below a measured form, which is in space group Pmmn (COD 2020756).", "The MoO₃ in the mixture lies 24 meV per atom below a measured form, which is in space group Pnma (COD 9014987).", "Another structure of this formula, one from the Materials Project in space group Cmm2, lies 17 meV per atom above the crystal.", "No moments survive from a start with parallel spins.", "The band gap is indirect, from the zone-boundary point k = (0.5, 0.5, 0.5) to the zone-boundary point k = (1, 0, 0). The least direct gap lies at the zone-boundary point k = (1, 0, 0.5). Here k is in the reciprocal axes of the conventional cell."]}, "run_times": {"relaxation_and_ground_state": ["The learned potential PET-OMat, first guess at the structure, which DFT may not use (11 atoms): 12 s on 4 vCPUs (Intel Xeon).", "r²SCAN+rVV10 single point, 2 runs (11 atoms): 12 s (60 k-points, spin-polarised) and 19 s (240 k-points) on 4 vCPUs (AMD EPYC).", "r²SCAN+rVV10 relaxation, 2 runs (11 atoms, 60 k-points): 5 s (2 steps) and 11 s (11 steps) on 16 vCPUs (AMD EPYC).", "r²SCAN+rVV10 single point with band energies (11 atoms, 60 k-points, bands at 130 k-points): 9 s on 16 vCPUs (AMD EPYC).", "r²SCAN+rVV10 single point with band energies (11 atoms, 60 k-points, bands at 72 k-points): 12 s on 4 vCPUs (AMD EPYC).", "Together these used 10 vCPU-minutes."]}}